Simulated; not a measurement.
{"formula": "LiCa2InO4", "space_group": "P2/m", "property": "spin–orbit splittings at the band edges", "method": {"name": "r²SCAN with spin–orbit coupling", "program": "dft", "known_error": "In our tests on 11 semiconductors with no atom heavier than tellurium, r²SCAN's split-off energies were typically 5% under the measured ones (in Carrier and Wei, arXiv:cond-mat/0403409), while its gaps are usually too narrow, and its spin splittings have had only one test against measurement (Sakano et al., arXiv:1205.3005)."}, "notes": ["The bands, and so the gap, were made self-consistent with spin–orbit coupling, with no atom moved.", "The crystal has an inversion, which with time reversal keeps every level twofold, so no band's spins are split.", "Coordinates of k are in the reciprocal axes of the conventional cell.", "The remaining notes are on the crystal's structure and ground state.", "The gap in r²SCAN is typically 20 to 30% too narrow, by our tests."], "values": {"r²SCAN_gap_without_the_coupling_eV": 3.36, "r²SCAN_gap_with_the_coupling_eV": 3.36, "valence_top_at": "zone-boundary point k = (0.5, 0, 0)", "conduction_bottom_at": "Γ", "valence_spin_splitting_meV": 0, "valence_spin_splitting_coefficient_α_eV_Å": 0, "conduction_spin_splitting_meV": 0, "conduction_spin_splitting_coefficient_α_eV_Å": 0}, "structure": {"cell": {"a": 5.532, "b": 3.331, "c": 5.595, "beta": 107.77}, "sites": [["Li", "1a", 0, 0, 0], ["Ca", "1e", 0.5, 0.5, 0], ["Ca", "1g", 0.5, 0, 0.5], ["In", "1f", 0, 0.5, 0.5], ["O", "2m", 0.2324, 0, 0.7459], ["O", "2n", 0.2439, 0.5, 0.2644]], "relaxed_in": "r²SCAN", "starting_structure": "a calculated one from the Alexandria database"}, "ground_state": {"method": "r²SCAN", "program": "dft", "energy_above_hull_meV_per_atom": 57, "magnetic_order": "none"}, "notes_on_the_results": {"notes": ["Without the coupling, neither edge is a threefold level that lies clear of the other bands, so no split-off energy is given."]}, "run_times": {"this_property": ["r²SCAN+SOC single point with band energies (8 atoms, 96 k-points, with a search for the band edges over many further k-points): 5 s on 16 vCPUs (Intel Xeon)."]}}